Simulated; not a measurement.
{"formula": "Na2PbPuTe4", "space_group": "P2/m", "property": "band gap", "method": {"name": "HSE06, without phonons or spin–orbit coupling", "program": "dft", "known_error": "In our tests HSE06 left no gap in two magnets that are measured to have one of about 1 eV or more."}, "notes": ["The calculation keeps the crystal's symmetry, so it could miss a gap that needs orbitals or charges to order, or atoms to pair.", "The remaining notes are on the crystal's structure and ground state.", "A partly filled 5f shell has several states in r²SCAN, and a calculation can end in one that is up to 0.1 eV per atom above the lowest, with another gap and another ranking of the magnetic orders.", "r²SCAN+rVV10 can choose the wrong magnetic order, or give one to a crystal that really has none."], "caution": "Some of these results are doubtful; see the notes after them.", "structure": {"cell": {"a": 7.778, "b": 4.517, "c": 7.854, "beta": 109.3}, "sites": [["Na", "1a", 0, 0, 0], ["Na", "1f", 0, 0.5, 0.5], ["Pb", "1e", 0.5, 0.5, 0], ["Pu", "1g", 0.5, 0, 0.5], ["Te", "2m", 0.2596, 0, 0.7371], ["Te", "2n", 0.2639, 0.5, 0.2658]], "relaxed_in": "r²SCAN+rVV10", "starting_structure": "a calculated one from the Alexandria database"}, "values": {"band_gap_eV": 0.0}, "ground_state": {"method": "r²SCAN+rVV10", "program": "dft", "energy_above_hull_meV_per_atom": 29, "band_gap_eV": 0.13, "band_gap_with_spin_orbit_eV": 0.13, "magnetic_order": "antiferromagnetic"}, "notes_on_the_results": {"notes": ["HSE06 closes the semilocal gap, though in our runs on magnetic salts it nearly always widened so narrow a gap, so its electrons may have settled in another state.", "The valence and conduction bands overlap, by at least 0.36 eV.", "HSE06's state is the lower of two that were found with the d or f orbitals filled differently, by 3 meV per atom.", "The remaining notes are on the crystal's structure and ground state.", "The ground state's moments on plutonium are the spins alone, without the orbital moments that spin–orbit coupling brings. The real moments on plutonium, and their order, may be quite different, or they may vanish."]}, "run_times": {"this_property": ["HSE06 single point with band energies (16 atoms, 18 k-points, bands at 6 k-points, spin-polarised): 44 min on 16 vCPUs (Intel Xeon).", "HSE06 single point with band energies, 2 runs (16 atoms, 18 k-points, bands at 6 k-points, spin-polarised): 7.7 to 13 min each on 32 vCPUs (Intel Xeon).", "PBEsol+U single point, 3 runs (16 atoms, 6 k-points, spin-polarised): 26 to 36 s each on 4 vCPUs (Intel Xeon), summing to 94 s.", "PBEsol+U search for the lowest filling of the orbitals (16 atoms, 6 k-points, spin-polarised, light settings): 7.6 min on 4 vCPUs (Intel Xeon).", "HSE06 single point with band energies, with its SCF unconverged, 2 runs (16 atoms, 18 k-points, bands at 6 k-points, spin-polarised): 3.4 to 3.7 min each on 32 vCPUs (Intel Xeon).", "Together these used 27 vCPU-hours."]}}